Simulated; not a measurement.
{"formula": "YMn3Si2", "space_group": "C2/m", "property": "electric field gradients and quadrupole couplings", "method": {"name": "r²SCAN", "program": "dft", "known_error": "In our tests on 74 crystals, none a known magnet or with a U, 83 quadrupole couplings lay typically 10% from the measured ones, but small ones can be far off, and in four salts with nearly degenerate d orbitals Fe's Mössbauer splittings were mostly 1.6 to 3 times too large."}, "notes": ["The gradients are for atoms at rest. Vzz is the tensor's principal value of largest size. A coupling is the size of eQVzz/h, for the isotope's tabulated quadrupole moment Q (Stone, IAEA, INDC(NDS)-0833, 2021). A site's number counts its element's sites in the structure's order.", "The gradients are those of the magnetic state, whose order, uneven filling of the orbitals or slight distortion can give a site a gradient or an asymmetry that the structure's symmetry forbids. Where it makes a site's atoms differ, the largest is given. An NQR line leaves out the hyperfine field of that order, which would split it.", "The remaining notes are on the crystal's structure and ground state.", "r²SCAN can give a metal moments that are too large, or that the real one lacks, and can choose the wrong order.", "r²SCAN's large moments on Mn made several metals' volumes over 5% too large in our tests."], "caution": "Some of these results are doubtful; see the notes after them.", "structure": {"cell": {"a": 14.846, "b": 3.933, "c": 7.442, "beta": 116.15}, "sites": [["Y", "4i", 0.1484, 0, 0.0647], ["Mn", "4i", 0.0439, 0, 0.3797], ["Mn", "4i", 0.3103, 0, 0.5396], ["Mn", "4i", 0.4109, 0, 0.3333], ["Si", "4i", 0.1942, 0, 0.6969], ["Si", "4i", 0.4777, 0, 0.8262]], "relaxed_in": "r²SCAN", "starting_structure": "a calculated one from the Alexandria database"}, "values": {"sites": {"Y": {"Vzz_1e21_V_per_m2": -2.94, "asymmetry": 0.14}, "Mn1": {"Vzz_1e21_V_per_m2": 3.34, "asymmetry": 0.74, "Vzz_axis": "at 74° to its shortest bond (to Si)", "isotope": "55Mn", "quadrupole_coupling_size_MHz": 26.7, "highest_NQR_line_MHz": 7.36}, "Mn2": {"Vzz_1e21_V_per_m2": -3.01, "asymmetry": 0.45, "Vzz_axis": "towards a neighbouring Si", "isotope": "55Mn", "quadrupole_coupling_size_MHz": 24.0, "highest_NQR_line_MHz": 6.95}, "Mn3": {"Vzz_1e21_V_per_m2": 3.67, "asymmetry": 0.93, "Vzz_axis": "at 89° to its shortest bond (to Si)", "isotope": "55Mn", "quadrupole_coupling_size_MHz": 29.3, "highest_NQR_line_MHz": 7.83}, "Si1": {"Vzz_1e21_V_per_m2": 0.55, "asymmetry": 0.17}, "Si2": {"Vzz_1e21_V_per_m2": 1.42, "asymmetry": 0.02}}}, "ground_state": {"method": "r²SCAN", "program": "dft", "energy_above_hull_meV_per_atom": 44, "magnetic_order": "antiferromagnetic"}, "notes_on_the_results": {"notes": ["By Löwdin's projections, Mn1's d orbitals hold 5.75 electrons, and dxy + dx²−y² − (dxz + dyz)/2 − dz² is +0.12, with z along the axis of Vzz; Mn2's d orbitals hold 5.74 electrons, and dxy + dx²−y² − (dxz + dyz)/2 − dz² is −0.09, with z along the axis of Vzz; Mn3's d orbitals hold 5.71 electrons, and dxy + dx²−y² − (dxz + dyz)/2 − dz² is +0.09, with z along the axis of Vzz. These counts move charge from anions to cations, so they compare only between sites with like neighbours, and to about 0.03 electron. A positive imbalance makes Vzz more positive, but uneven p orbitals, which aren't counted, often outweigh it.", "At Y, Si1 and Si2, a coarser mesh of k-points may change the gradient by up to a quarter, or by 0.04 × 10²¹ V/m² where it is small.", "Where the asymmetry is near 1, Vzz's sign and axis say little."]}, "run_times": {"this_property": ["r²SCAN single point with electric field gradients, 2 runs (12 atoms, spin-polarised): 98 s (525 k-points) and 2.9 min (1,024 k-points) on 16 vCPUs (AMD EPYC).", "r²SCAN single point (12 atoms, 640 k-points, spin-polarised): 2.1 min on 16 vCPUs (AMD EPYC).", "Together these used 1.8 vCPU-hours."]}}